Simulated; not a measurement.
{"material": "amorphous SiO₂", "defect": "Zr in place of Si", "method": "These results are calculated by density functional theory, in the hybrid HSE06 unless a key names another functional. The film is modelled by 6 periodic cells, with no surface, which were chosen from 12 for a low energy, a wide gap and few dangling bonds. First the learned potential PET-MAD-S 1.6 quenched them from the melt at about 80 K/ps, with springs to keep hot anions from pairing. r²SCAN then aged each by keeping whichever of over 100 local disturbances lowered it, and r²SCAN+rVV10 relaxed it to zero stress. Plain r²SCAN then relaxed its atoms once more. Each site is a random Si atom of a cell. The film only relaxes about the defect, and isn't melted or annealed with it, so an impurity that was there during growth may be bonded otherwise. Our plane-wave PAW DFT code relaxed each charge at fixed volume and spin, first in r²SCAN (500 eV) from distorted starts and from the neighbouring charges' structures, and then in HSE06 (450 eV) from the best of those, at the k-point (¼, ¼, ¼), with Γ too for the band edges. Spin–orbit coupling and zero-point motion are left out. Charged cells have Kumagai and Oba's correction, and vertical levels that of Gake et al., both in our own code, with the film's dielectric constants from perturbation theory in r²SCAN, at Γ in one to three of its cells.", "known_error": "In our tests, mostly on vacancies, H and main-group guests in oxides and nitrides, a site's thermodynamic level in HSE06 moved by 0.05 eV in VASP at the same structures (root mean square), by 0.2 in a cell four times as large, and by 0.2 with 60% more starts, which moved a mean of six sites by 0.1. Most hardly moved, and a few by 1 eV or more. Those starts moved HSE06's vertical levels by 0.4 eV, and formation energies in both HSE06 and r²SCAN by 0.2, apart from two sites in Si₃N₄. Where we compared them, HSE06's gaps of such cells lay from about 1.5 eV under measured ones (SiO₂ and AlN) to about 1 over (Nb₂O₅), so whether a level near an edge is in a real film's gap isn't settled.", "check_against_measurements": "In HSE06, eleven vertical levels in amorphous oxides were 0.9 eV from measured absorption, photoemission and detrapping energies (root mean square), which misses our bar of 0.6, though an absorption also has the attraction that these leave out. The error in a change was 1.2 eV, against 2.1 for predicting none. HSE06's thermodynamic levels in two silicate glasses failed against redox potentials in melts: under 80% of pairs were in order, and changes were worse than predicting none. A melt compensates each charge and these cells don't, and the errors follow the defect's charge, by about 1 eV for each unit.", "warnings": ["Some of these results are doubtful; see the notes after them."], "definitions": "A level is the Fermi level at which two relaxed charges are equal in energy, whatever barrier lies between them. A vertical level keeps the atoms of its first charge, and has no attraction between electron and hole. Each method's edges are its own highest filled and lowest empty levels of the same cell with nothing added. They can be tail states, and they and the film's own traps can lie on the miscoordinated atoms that a fast quench leaves. U is the level at which a charge gains an electron less that at which it loses one. It is given only at sites where every carrier is on or beside the defect, and the spin on the Zr changes in both steps with no bond between anions made or broken, so its mean needn't be the difference of the mean levels. A carrier counts as spread if under about half of it lies in a sphere of 15 atoms' volume. So small a cell can't hold a shallow, hydrogen-like state. A state with no unpaired electron is spin-restricted. Each method has its own state of each charge, which is the lowest that it found, except that one with a spread carrier has to be 0.7 eV lower to count, and one with a carrier trapped elsewhere 0.5 eV. Charges that weren't tried can be lower, as the film itself can trap further carriers. A bond is any contact within 0.45 Å of the covalent radii's sum that no third atom bridges at over 80°. Formation energies have the Fermi level at the method's own valence edge, and exchange atoms with ω-Zr and Si. They leave out what the glass itself gained, where undoing the defect shows a gain. If the Zr held all the change, its formal valence would be the charge plus 4. An atom's spin or share is that in its Voronoi cell.", "charges_tried": ["+1", "0", "−1"], "site": "3 of 6", "place_angstrom": [5.82, 7.87, 2.92], "bonds_of_the_Si_that_was_there_in_r2scan": "O at 1.61, O at 1.62, O at 1.63, O at 1.64 Å", "the_host_cells_atoms_by_number_of_bonds_in_r2scan": {"O": {"2": 72}, "Si": {"4": 36}}, "structure_before_relaxing_made_from_the_r2scan_host": {"lattice_angstrom": [[11.573, 0.278, -0.173], [0.278, 11.647, -0.398], [-0.173, -0.398, 12.012]], "positions_angstrom": {"O1": [11.55, 1.8, 0.83], "O2": [6.22, 11.76, 7.34], "O3": [9.06, 4.94, 7.55], "O4": [9.46, 1.67, 4.5], "O5": [2.82, 9.29, 10.07], "O6": [7.83, 0.16, 9.58], "O7": [5.97, 9.45, 3.18], "O8": [5.04, 8.09, 9.3], "O9": [9.36, 8.62, 0.98], "O10": [10.92, 0.62, 6.37], "O11": [7.13, 5.08, 9.16], "O12": [0.29, 8.32, 0.13], "O13": [6.18, 2.17, 6.28], "O14": [11.46, 4.52, 8.47], "O15": [6.84, 6.25, 6.73], "O16": [9.42, 6.23, 2.07], "O17": [9.95, 2.42, 8.13], "O18": [7.97, 3.73, 5.26], "O19": [4.25, 6.67, 6.3], "O20": [4.4, 7.66, 2.12], "O21": [3.64, 11.32, 11.55], "O22": [7.16, 9.54, 8.37], "O23": [1.06, 10.72, 11.32], "O24": [9.03, 8.34, 3.58], "O25": [0.81, 1.28, 8.5], "O26": [10.84, 4.31, 1.14], "O27": [2.21, 3.88, 9.85], "O28": [11.27, 8.5, 5.04], "O29": [9.69, 3.98, 3.41], "O30": [7.28, 8.12, 10.61], "O31": [9.84, 0.25, 11.17], "O32": [7.1, 7.46, 2.0], "O33": [9.38, 9.54, 9.69], "O34": [6.67, 11.41, 4.75], "O35": [1.03, 6.26, 1.43], "O36": [5.77, 2.05, 1.22], "O37": [2.91, 9.65, 0.79], "O38": [0.55, 5.64, 10.83], "O39": [10.62, 11.47, 8.32], "O40": [3.7, 2.53, 2.79], "O41": [3.81, 9.52, 7.5], "O42": [4.88, 0.26, 3.14], "O43": [10.87, 10.9, 0.81], "O44": [11.3, 9.16, 2.58], "O45": [2.97, 0.24, 9.46], "O46": [2.83, 4.79, 7.46], "O47": [3.2, 2.32, 7.94], "O48": [2.83, 7.27, -0.07], "O49": [8.33, 0.5, 6.56], "O50": [5.54, 6.06, 10.92], "O51": [5.14, 8.74, -0.09], "O52": [2.07, 9.24, 5.57], "O53": [10.55, 3.68, 5.95], "O54": [6.18, 2.53, 3.71], "O55": [4.28, 10.4, 4.9], "O56": [2.76, 7.27, 8.41], "O57": [4.34, 1.89, 10.96], "O58": [8.51, 7.28, 8.47], "O59": [1.81, 7.33, 3.75], "O60": [1.57, 6.69, 6.22], "O61": [5.64, 11.17, 9.85], "O62": [9.91, 10.68, 4.3], "O63": [0.06, 3.0, 11.02], "O64": [4.72, 4.18, 9.17], "O65": [2.75, 4.99, 2.92], "O66": [5.87, 7.0, 4.3], "O67": [11.7, 5.56, 3.37], "O68": [1.82, 3.33, 1.11], "O69": [5.49, 4.56, 5.28], "O70": [2.43, 0.01, 6.89], "O71": [6.23, 3.59, 11.29], "O72": [4.28, 4.17, 0.85], "Si73": [10.28, 3.91, 7.55], "Si74": [9.55, 11.15, 9.48], "Si75": [2.54, 10.13, 11.44], "Si76": [1.23, 6.99, 0.02], "Si77": [10.85, 9.31, 1.02], "Si78": [2.36, 0.97, 8.18], "Si79": [3.82, 8.29, 0.74], "Si80": [5.73, 7.65, 10.69], "Si81": [1.28, 7.89, 5.18], "Si82": [9.57, 0.42, 5.51], "Si83": [10.37, 9.19, 3.91], "Si84": [8.11, 8.6, 9.3], "Si85": [7.85, 5.89, 7.96], "Si86": [3.59, 8.6, 8.82], "Si87": [5.63, 6.13, 5.65], "Si88": [6.75, 11.07, 8.69], "Si89": [8.7, 7.67, 2.13], "Si90": [5.91, 4.7, 10.13], "Si91": [0.65, 4.19, 10.08], "Si92": [2.87, 6.34, 7.09], "Si93": [5.47, 10.8, 3.89], "Si94": [10.89, 1.11, 7.92], "Si95": [3.24, 10.19, 6.12], "Si96": [6.72, 0.65, 6.44], "Si97": [4.03, 0.35, 10.66], "Si98": [0.32, 3.05, 0.6], "Si99": [9.45, 3.27, 4.8], "Si100": [10.43, 5.05, 2.49], "Si101": [5.29, 3.13, 0.09], "Si102": [1.47, 5.98, 2.95], "Si103": [3.26, 3.78, 8.63], "Si104": [3.12, 3.77, 1.92], "Si105": [5.14, 1.8, 2.71], "Si106": [6.44, 3.27, 5.12], "Si107": [11.2, 0.36, 0.21], "Zr108": [5.82, 7.87, 2.92]}}, "gap_in_hse06_ev": 7.48, "gap_in_r2scan_ev": 6.37, "levels": [{"charges": "+1/0", "above_valence_edge_in_hse06_ev": -0.28, "below_conduction_edge_in_hse06_ev": 7.75, "notes_on_hse06": ["Here it lies below the valence edge, so charge +1 is at best metastable.", "Here the spin changes on the atoms beside the Zr, and hardly on the Zr itself."]}, {"charges": "0/−1", "above_valence_edge_in_hse06_ev": 7.18, "below_conduction_edge_in_hse06_ev": 0.3, "above_valence_edge_in_r2scan_ev": 6.23}], "vertical_levels": [{"from_charge": "+1", "to_charge": "0", "above_valence_edge_in_hse06_ev": 1.34, "below_conduction_edge_in_hse06_ev": 6.14}, {"from_charge": "−1", "to_charge": "0", "above_valence_edge_in_hse06_ev": 5.71, "below_conduction_edge_in_hse06_ev": 1.77}], "states_in_hse06": [{"charge": "+1", "unpaired_electrons": 1, "carriers": "on or beside the defect", "correction_included_in_hse06_ev": 0.53, "bonds_of_the_added_Zr": "O at 1.90, O at 1.91, O at 1.94, O at 2.08 Å", "atoms_with_most_spin": [{"atom": "O20", "spin": 0.62, "from_the_added_atom_angstrom": 2.1, "bonds": "Si at 1.67, Zr at 2.08 Å"}, {"atom": "O7", "spin": 0.3, "from_the_added_atom_angstrom": 1.9, "bonds": "Si at 1.65, Zr at 1.94 Å"}], "other_minima": [{"uncorrected_energy_over_this_in_hse06_ev": -0.11, "unpaired_electrons": 1, "carriers": "some trapped elsewhere in the film"}], "unpaired_electrons_tried_in_either_method": [1], "starts": {"HSE06": 3, "r²SCAN": 9}, "largest_force_ev_per_angstrom": 0.03, "relaxed_positions_of_atoms_that_moved_over_0.15_angstrom": {"O2": [6.25, 11.51, 7.24], "O5": [2.73, 9.38, 9.95], "O7": [5.65, 9.44, 2.96], "O9": [9.43, 8.65, 0.82], "O11": [7.24, 5.01, 9.36], "O13": [6.14, 1.89, 6.18], "O15": [6.84, 6.21, 7.05], "O16": [9.72, 6.33, 2.08], "O18": [7.97, 3.6, 5.41], "O20": [3.89, 7.92, 2.1], "O23": [0.95, 10.89, 11.08], "O24": [8.98, 8.45, 3.42], "O29": [9.61, 4.14, 3.53], "O31": [9.72, 0.34, 11.21], "O32": [7.32, 7.28, 1.74], "O34": [6.68, 11.12, 4.66], "O37": [2.71, 9.8, 0.6], "O49": [8.35, 0.36, 6.43], "O58": [8.62, 7.21, 8.71], "O62": [10.03, 10.72, 4.17], "O65": [2.91, 5.15, 2.83], "O66": [6.04, 6.7, 4.56], "O67": [11.87, 5.38, 3.34], "O69": [5.5, 4.39, 5.67], "Si75": [2.42, 10.3, 11.24], "Si79": [3.59, 8.47, 0.55], "Si85": [7.94, 5.84, 8.18], "Si87": [5.67, 5.97, 5.97], "Si89": [8.87, 7.67, 1.98], "Si96": [6.74, 0.41, 6.34], "Si106": [6.44, 3.15, 5.24], "Zr108": [5.79, 7.51, 2.86]}}, {"charge": "0", "unpaired_electrons": 0, "lowest_of_the_charges_tried_at_fermi_levels": "below 7.18 eV", "formation_energy_in_r2scan_ev": -1.35, "bonds_of_the_added_Zr": "O at 1.91, O at 1.94, O at 1.95, O at 1.98 Å", "unpaired_electrons_tried_in_either_method": [0], "starts": {"HSE06": 2, "r²SCAN": 7}, "largest_force_ev_per_angstrom": 0.021, "relaxed_positions_of_atoms_that_moved_over_0.15_angstrom": {"O5": [2.75, 9.41, 9.97], "O7": [5.93, 9.56, 3.08], "O11": [7.22, 5.0, 9.34], "O13": [6.45, 2.12, 6.42], "O15": [6.83, 6.23, 7.02], "O16": [9.57, 6.25, 2.09], "O19": [4.24, 6.65, 6.45], "O20": [3.93, 7.61, 1.97], "O23": [0.99, 10.86, 11.19], "O24": [9.01, 8.4, 3.44], "O32": [7.25, 7.32, 1.73], "O37": [2.73, 9.69, 0.65], "O38": [0.43, 5.54, 10.82], "O48": [2.72, 7.34, -0.4], "O49": [8.38, 0.25, 6.56], "O54": [6.07, 2.58, 3.87], "O58": [8.59, 7.22, 8.68], "O62": [10.0, 10.71, 4.17], "O66": [5.96, 6.77, 4.54], "O69": [5.47, 4.44, 5.67], "Si75": [2.45, 10.22, 11.33], "Si79": [3.59, 8.31, 0.57], "Si85": [7.91, 5.84, 8.15], "Si87": [5.65, 6.03, 5.93], "Si89": [8.79, 7.64, 2.0], "Si106": [6.48, 3.25, 5.27], "Zr108": [5.7, 7.68, 2.84]}}, {"charge": "−1", "unpaired_electrons": 1, "carriers": "on or beside the defect", "lowest_of_the_charges_tried_at_fermi_levels": "above 7.18 eV", "formation_energy_in_r2scan_ev": 4.88, "correction_included_in_hse06_ev": 0.29, "bonds_of_the_added_Zr": "O at 2.00, O at 2.03, O at 2.04, O at 2.04 Å", "atoms_with_most_spin": [{"atom": "Zr108", "spin": 0.69}], "unpaired_electrons_tried_in_either_method": [1], "starts": {"HSE06": 1, "r²SCAN": 8}, "largest_force_ev_per_angstrom": 0.028, "relaxed_positions_of_atoms_that_moved_over_0.15_angstrom": {"O2": [6.31, 11.44, 7.2], "O3": [9.07, 4.85, 7.71], "O5": [2.73, 9.46, 9.92], "O7": [5.69, 9.59, 2.69], "O11": [7.16, 4.94, 9.33], "O12": [0.16, 8.27, 0.01], "O13": [6.16, 1.77, 6.1], "O14": [11.49, 4.38, 8.51], "O15": [6.86, 6.24, 7.03], "O16": [9.67, 6.41, 2.07], "O18": [7.94, 3.58, 5.46], "O19": [4.27, 6.56, 6.52], "O20": [3.7, 7.68, 2.04], "O22": [7.23, 9.37, 8.41], "O23": [1.01, 10.94, 11.15], "O26": [10.69, 4.23, 1.24], "O27": [2.17, 3.74, 9.98], "O29": [9.57, 4.23, 3.58], "O30": [7.17, 8.17, 10.74], "O32": [7.25, 7.36, 1.91], "O34": [6.82, 10.99, 4.63], "O36": [5.79, 2.14, 1.35], "O37": [2.67, 9.74, 0.61], "O38": [0.42, 5.54, 10.82], "O42": [4.95, 0.48, 3.36], "O45": [3.1, 0.31, 9.39], "O46": [2.66, 4.86, 7.68], "O48": [2.65, 7.38, -0.38], "O49": [8.41, 0.36, 6.42], "O51": [4.95, 8.72, -0.04], "O54": [6.04, 2.9, 3.78], "O57": [4.55, 1.81, 10.96], "O58": [8.58, 7.14, 8.79], "O62": [10.11, 10.78, 4.1], "O66": [5.91, 6.34, 4.5], "O67": [11.82, 5.47, 3.33], "O68": [1.68, 3.36, 1.21], "O69": [5.47, 4.26, 6.03], "O71": [6.2, 3.67, 11.43], "O72": [4.14, 4.09, 0.76], "Si75": [2.45, 10.26, 11.3], "Si79": [3.52, 8.35, 0.63], "Si84": [8.12, 8.52, 9.47], "Si85": [7.89, 5.8, 8.19], "Si87": [5.65, 5.89, 5.98], "Si88": [6.79, 10.9, 8.62], "Si93": [5.49, 10.73, 3.74], "Si96": [6.8, 0.31, 6.28], "Si98": [0.2, 3.04, 0.69], "Si105": [5.12, 1.97, 2.84], "Si106": [6.4, 3.15, 5.33], "Zr108": [5.54, 7.57, 2.93]}}], "notes_on_the_results": {"warnings": ["HSE06 often shares a hole between two O in silica, as at five of our six sites of Al there, where spin resonance finds it on one."]}}